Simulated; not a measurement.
{"film": "amorphous In–Zn oxide (In:Zn = 1:3)", "defect": "none", "method": "Plane-wave PAW DFT in VASP 6.6.1, with the potentials In_d, Ga_d_GW, Zn, O and H, at 450 eV, in a periodic amorphous cell of about 72 metal atoms, made self-consistent at the one k-point (¼, ¼, ¼). Each run begins with a rough one in PBEsol, which in a charged cell gives a BRMIX warning, as it starts from neutral atoms. Every run is a single point at a structure that r²SCAN relaxed in our DFT code, in a cell that a learned potential had quenched. The O K edge is the absorption of X-rays by one O's 1s electron, in the dipole approximation, as the mean of three polarisations. The cell is made self-consistent, without spin, with a whole 1s electron or half of one taken from that O and from the cell, in the meta-GGA r²SCAN or LAK. With that density held, the empty levels are found at four special k-points. A line's energy is its level, plus the cost in total energy of the whole hole in the same functional, plus one constant for each method, which puts crystalline ZnO's highest peak at 537.6 eV, the median of seven published spectra, which span 1.1 eV. Lines are Gaussians, 1 eV wide at half height, and there are no vibrations or excitations of a second electron. Everything is for 528 to 548 eV. The edge is where the cross-section first reaches 0.25 Mb, the mean energy is weighted by it, and a peak is a maximum that stands out by 3% of the highest. An initial-state shift is the depth of r²SCAN's 1s level with no hole, less the mean in the perfect cell. The O were drawn at random. In, Ga and Zn count as bonded to O within 2.65, 2.35 and 2.5 Å, and to H within 2.45, 2.2 and 2.25, and H to O within 1.3.", "film's_making": "The film is modelled by 7 cubic, periodic and stoichiometric cells of 153 atoms, with no surface and no hydrogen of their own. A learned potential cooled each from a melt, at 30 K/ps from 1,900 to 700 K, at no pressure. Most compositions were cooled more slowly, but those like this one then tend to crystallise. 3 more of this film's cells were dropped for beginning to crystallise. r²SCAN relaxed the cells to zero pressure, though a cube keeps a shear stress of about 1 GPa, and aged them: it put a vacancy (neutral, and +2) or a proton at each O, or a hydride beside each metal atom, relaxed, undid that and relaxed again, and kept any form that was over 0.04 eV lower with no O–O or metal–metal bond. A wider search can still find lower ones. A sputtered or ALD film isn't made so, and its structure may differ.", "known_errors": "At three sites in r²SCAN with a whole hole, a 3×3×3 mesh in place of the four k-points changed the cross-section by 1% on average, and moved the edge and peaks by at most 0.1 eV, though a faint peak can come or go. No larger cell was tried, and no second code has repeated a spectrum.", "lab_check": "Six measured peaks of crystalline β-Ga₂O₃, In₂O₃ and Mg(OH)₂ were compared with our nearest ones. On the scale that we had fixed beforehand, from the highest peaks of ZnO and MgO, r²SCAN's with a whole hole were 1.0 eV off on average, or 30% of the peaks' spacing, which misses our bar of 15%. That matched different peaks of MgO, so after seeing the spectra we set the scale here on ZnO alone. On it the miss is 0.5 eV (15%) with a whole hole in either functional, which is no fresh test. Half a hole does as well on the oxides, but gives no separate first peak in the hydroxide. The heights weren't checked, and we found no measured spectrum of a film like these or of a defect.", "summary_of": "O K edges", "density_g/cm³": 6.03, "cells": 7, "the edge of an O drawn at random, in eV": {"values": 56, "mean": {"r²SCAN, whole hole": 531.87, "r²SCAN, half a hole": 531.67, "LAK, whole hole": 531.8}, "standard_deviation": {"r²SCAN, whole hole": 0.33, "r²SCAN, half a hole": 0.37, "LAK, whole hole": 0.33}, "least": {"r²SCAN, whole hole": 530.85, "r²SCAN, half a hole": 530.7, "LAK, whole hole": 530.79}, "most": {"r²SCAN, whole hole": 532.69, "r²SCAN, half a hole": 532.62, "LAK, whole hole": 532.62}, "mean_by_the_atom's_neighbours,_or_for_a_hydroxyl's_H_by_its_O's": {"In2Zn2 (13 values)": {"r²SCAN, whole hole": 531.75, "r²SCAN, half a hole": 531.54, "LAK, whole hole": 531.71}, "In3Zn (4 values)": {"r²SCAN, whole hole": 531.69, "r²SCAN, half a hole": 531.45, "LAK, whole hole": 531.67}, "InZn3 (22 values)": {"r²SCAN, whole hole": 531.92, "r²SCAN, half a hole": 531.73, "LAK, whole hole": 531.85}, "Zn4 (9 values)": {"r²SCAN, whole hole": 532.2, "r²SCAN, half a hole": 532.04, "LAK, whole hole": 532.11}}}, "the mean energy of an O drawn at random, in eV": {"values": 56, "mean": {"r²SCAN, whole hole": 538.48, "r²SCAN, half a hole": 538.65, "LAK, whole hole": 538.44}, "standard_deviation": {"r²SCAN, whole hole": 0.23, "r²SCAN, half a hole": 0.28, "LAK, whole hole": 0.23}, "least": {"r²SCAN, whole hole": 537.93, "r²SCAN, half a hole": 538.03, "LAK, whole hole": 537.9}, "most": {"r²SCAN, whole hole": 539.09, "r²SCAN, half a hole": 539.35, "LAK, whole hole": 539.04}, "mean_by_the_atom's_neighbours,_or_for_a_hydroxyl's_H_by_its_O's": {"In2Zn2 (13 values)": {"r²SCAN, whole hole": 538.35, "r²SCAN, half a hole": 538.5, "LAK, whole hole": 538.33}, "In3Zn (4 values)": {"r²SCAN, whole hole": 538.34, "r²SCAN, half a hole": 538.45, "LAK, whole hole": 538.32}, "InZn3 (22 values)": {"r²SCAN, whole hole": 538.55, "r²SCAN, half a hole": 538.75, "LAK, whole hole": 538.5}, "Zn4 (9 values)": {"r²SCAN, whole hole": 538.67, "r²SCAN, half a hole": 538.89, "LAK, whole hole": 538.61}}}, "film's_spectrum,_as_the_mean_of_56_O": {"cross-section_in_Mb_at_every_0.5_eV_from_528_eV": {"r²SCAN, whole hole": "0.00 0.00 0.00 0.00 0.00 0.02 0.07 0.16 0.31 0.50 0.70 0.85 0.93 0.94 0.92 0.85 0.81 0.79 0.78 0.77 0.73 0.68 0.62 0.57 0.52 0.48 0.45 0.43 0.41 0.39 0.38 0.38 0.37 0.37 0.36 0.35 0.35 0.36 0.36 0.36 0.36", "r²SCAN, half a hole": "0.00 0.00 0.00 0.01 0.02 0.06 0.12 0.22 0.35 0.51 0.67 0.81 0.91 0.96 0.96 0.94 0.94 0.96 0.96 0.94 0.90 0.86 0.80 0.74 0.68 0.62 0.58 0.54 0.51 0.49 0.47 0.46 0.45 0.43 0.42 0.41 0.41 0.41 0.40 0.40 0.40", "LAK, whole hole": "0.00 0.00 0.00 0.00 0.01 0.03 0.08 0.17 0.33 0.52 0.72 0.85 0.91 0.92 0.89 0.82 0.77 0.76 0.75 0.73 0.70 0.64 0.59 0.54 0.50 0.47 0.44 0.41 0.40 0.38 0.37 0.37 0.36 0.36 0.35 0.35 0.34 0.35 0.35 0.35 0.35"}, "peaks_in_eV_(and_Mb)": {"r²SCAN, whole hole": "534.4 (0.94)", "r²SCAN, half a hole": "534.8 (0.96)", "LAK, whole hole": "534.3 (0.92)"}, "edge_eV": {"r²SCAN, whole hole": 531.83, "r²SCAN, half a hole": 531.62, "LAK, whole hole": 531.77}, "mean_energy_eV": {"r²SCAN, whole hole": 538.48, "r²SCAN, half a hole": 538.66, "LAK, whole hole": 538.44}}}